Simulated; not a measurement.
{"formula": "Rb3Ho2YSe6", "space_group": "C2/m", "property": "effective masses", "method": {"name": "r²SCAN+rVV10 without spin–orbit coupling or phonons, as the bare bands' conductivity masses, averaged over each edge's carriers at 300 K", "program": "Our DFT code and BoltzTraP2 26.3.1", "known_error": "We have no test with 4f electrons in the core, and in our tests against HSE06 with spin–orbit coupling, r²SCAN's mean masses were 8% off for the electrons of 12 semiconductors and 13% off for the holes of nine, which were mostly too light."}, "notes": ["A carrier's mass is the harmonic mean over directions.", "The distance to the next band is the least at one k-point, among the states within 0.1 eV of the edge.", "Real 4f levels, which are left out, can lie within the gap, and then take the place of a band edge.", "Coordinates of k are in the reciprocal axes of the conventional cell.", "The remaining notes are on the crystal's structure and ground state.", "Ho is calculated as trivalent, with its 4f electrons held in the core, so their moment and levels are left out. Its PAW file is pslibrary's, regenerated with an added f projector that was set by agreement with VASP.", "The gap in r²SCAN+rVV10 is usually too narrow, but the 4f levels that are left out, above all Pr's and Tb's, can really lie inside a wide gap, and make the real one narrower still."], "values": {"electron_mass_mₑ": 0.52, "electron_masses_by_direction_mₑ": {"along b": 0.46, "along a": 0.46, "normal to the ab plane": 0.68}, "electron_density_of_states_mass_mₑ": 1.3, "effective_density_of_conduction_states_at_300_K_per_cm3": 3.8e+19, "conduction_bottom_at": "zone-boundary point k = (0, 1, 0)", "distance_to_the_next_conduction_band_eV": 0.35, "hole_mass_mₑ": 0.73, "hole_masses_by_direction_mₑ": {"along a": 0.52, "along b": 0.52, "normal to the ab plane": 3.5}, "hole_density_of_states_mass_mₑ": 1.4, "effective_density_of_valence_states_at_300_K_per_cm3": 4.3e+19, "valence_top_at": "Γ", "distance_to_the_next_valence_band_eV": 0.0}, "structure": {"cell": {"a": 7.238, "b": 12.539, "c": 8.253, "beta": 107}, "sites": [["Rb", "2a", 0, 0, 0], ["Rb", "4g", 0, 0.3337, 0], ["Ho", "4h", 0, 0.1667, 0.5], ["Y", "2d", 0, 0.5, 0.5], ["Se", "4i", 0.2305, 0, 0.6967], ["Se", "8j", 0.2332, 0.3325, 0.6969]], "relaxed_in": "r²SCAN+rVV10", "starting_structure": "a calculated one from the Alexandria database"}, "ground_state": {"method": "r²SCAN+rVV10", "program": "our DFT code", "energy_above_hull_meV_per_atom": 0, "magnetic_order_without_4f_moments": "none"}, "notes_on_the_results": {"notes": ["Two bands meet at the valence top, to within 5 meV."]}, "run_times": {"this_property": ["Our DFT code, r²SCAN+rVV10 single point with band energies, 6 runs (12 atoms, 30 k-points): from 12 s (bands at 55 k-points) to 37 s (bands at 320 k-points) on 16 vCPUs (Intel Xeon), summing to 2.1 min.", "BoltzTraP2, band interpolation and Boltzmann transport (12 atoms, 6 bands, 669 irreducible k-points): 37 s on 4 vCPUs (AMD EPYC).", "Together these used 36 vCPU-minutes."]}}